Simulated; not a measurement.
{"formula": "AgZnPdF6", "space_group": "C2/c", "property": "Bader charges", "method": {"name": "r²SCAN, with Bader's analysis of the density", "program": "our DFT code", "known_error": "In our tests on over 100 crystals, our DFT code's and VASP's mean charges of an element differed by 0.01 e in the median, and by about 0.3 e at most, in perchlorates, where our DFT code's match a calculation with all the electrons."}, "notes": ["Sites are numbered by element in the order of the structure's list, and are given only where an element's atoms differ by 0.05 e or more.", "A Bader charge is not an oxidation state: in a salt it's usually smaller, and in an alloy it also counts how the atoms share the space.", "Our own script averages the atoms' charges, and gives any maximum of the density on a bond between two like atoms of a non-metal or metalloid to those atoms.", "The remaining notes are on the crystal's structure and ground state.", "r²SCAN can choose the wrong magnetic order, or give one to a crystal that really has none."], "caution": "The crystal's structure or ground state is in some doubt; see the notes after the results.", "structure": {"cell": {"a": 5.498, "b": 9.176, "c": 10.044, "beta": 90.02}, "sites": [["Ag", "4a", 0, 0, 0], ["Zn", "4e", 0, 0.3248, 0.25], ["Pd", "4e", 0, 0.6627, 0.25], ["F", "8f", 0.1415, 0.4999, 0.6459], ["F", "8f", 0.1628, 0.1802, 0.1351], ["F", "8f", 0.1712, 0.1839, 0.646]], "relaxed_in": "r²SCAN", "starting_structure": "a calculated one from the Alexandria database"}, "values": {"mean_charges_e": {"Ag": 0.93, "Zn": 1.51, "Pd": 1.55, "F": -0.66}, "charges_of_unlike_sites_e": {"F1": -0.64, "F2": -0.7, "F3": -0.65}, "mean_basin_volumes_Å3": {"Ag": 19.2, "Zn": 8.8, "Pd": 12.9, "F": 14.2}}, "ground_state": {"method": "r²SCAN", "program": "our DFT code", "energy_above_hull_meV_per_atom": 53, "magnetic_order": "antiferromagnetic", "kind_of_order_is_decided_in_this_method": false}, "notes_on_the_results": {"notes": ["The remaining notes are on the crystal's structure and ground state.", "The crystal's relaxation began in space group P-31c with 18 atoms in the primitive cell, and didn't keep that symmetry.", "The magnetic order is undecided, since the states that were compared may fill their orbitals differently.", "Against the structure on which the magnetic orders were first compared, the lowest one's relaxation strains the crystal by up to 2.4% and shifts atoms by up to 0.12 Å.", "Without a U, the gap in r²SCAN of a compound with moments on an open d shell can be several times too narrow."]}, "run_times": {"this_property": ["Our DFT code, r²SCAN single point with Bader charges (36 atoms, 250 k-points, spin-polarised): 4.7 min on 16 vCPUs (AMD EPYC)."]}}